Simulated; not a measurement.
{"film": "CuAl2", "face": "θ-CuAl₂(101)", "precursor": "[CuI]3", "co_reactants": ["Al(N(CH3)2)3", "H2"], "about": "A calculated cycle of thermal atomic layer deposition (ALD), in growth on one face of the film itself, so it says nothing of nucleation on another material. Its values are calculated, and use a measurement only where they say so. The precursor and the process may never have been tried, and volatility wasn't calculated. * marks an adsorbed species, (g) a gas and (s) a solid. Formulas show which atoms are joined, and no multiple bonds.", "caveat": "In rev-vdW-DF2's tests of this slab with Cl, CO and an adatom, a finer k-mesh than the energies' moved an energy of adsorption by up to 0.03 eV (2.5%), a wider cell (where the site was the same) by 0.01 eV (1.1%), and more held layers by 0.11 eV (10.4%), where the percentages are of those energies' mean size. By rev-vdW-DF2's static energies this ending would take up more Al even at the film's Al-poor limit, so a lone fragment here binds to a face that would probably be partly covered. The film is taken to be this form of the crystal, though it may grow in another, or be amorphous.", "series": ["Thermal ALD on θ-CuAl₂(101) with Al(N(CH3)2)3 and then H2, in which the metal's precursor changes", "Thermal ALD on θ-CuAl₂(101) from [CuI]3, in which the co-reactant changes", "Thermal ALD from [CuI]3 and Al(N(CH3)2)3 and then H2, in which the film or its face changes"], "conditions": "[CuI]3 at 10 Pa for 2 s, then Al(N(CH3)2)3 at 100 Pa for 10 s, then H2 at 100 Pa for 10 s, each followed by 5 s in vacuum. Single CuI units are in equilibrium with larger molecules, which are taken to land as such units with no barrier. Single Al(N(CH3)2)3 units are in equilibrium with larger molecules, which are taken to land as such units with no barrier.", "method": {"slab": "The slab was cut from the crystal at rev-vdW-DF2's lattice (a = 6.044, c = 4.870 Å), and is 6.3 Å thick, with its lowest 42% of atoms held and Al and Cu outermost. In rev-vdW-DF2 its surface energy is 20% above that of the lowest face that was tried, (001), at chemical potentials midway between those of the film's equilibria with its two neighbouring solids.", "dft": "Plane-wave PAW DFT in our DFT code. Each adsorbed fragment and each step was calculated alone on a slab about 11 to 14 Å wide. Learned potentials proposed poses and paths, and rev-vdW-DF2 gave the structures and the adsorbates' harmonic vibrations. r²SCAN+rVV10, optB88-vdW and RPBE are single points on those. optB88-vdW is close kin to rev-vdW-DF2, so their agreement shows little. RPBE has no dispersion, and can leave a molecule unbound on those structures, which acts as a false barrier to its landing, so its kinetics means little for bulky precursors.", "network": "The steps were listed by rule: the loss of each ligand, the scissions of small fragments, chosen transfers of H and of ligands, and the ways to volatile products. A step outside that list may be faster. A metal complex or silane that any of our cycles doses is taken only in the pose in which it lands, even where a step makes it on the face. Some have a form that is lower by 0.2 to about 2 eV, so such a step can be far too slow. A larger ligand breaks down only by the one or two routes that a rough search with the learned potential PET-MAD found easiest, and takes H in one order. That choice matters: for one Ru precursor, adding other cycles' carbon fragments cut the growth 7 to 600 times, and the precursor's own deposition thousands of times. The co-reactant by itself runs on all this cycle's steps, which depend on the precursor's ligands, so its own deposit, and whether growth counts as self-limited, can differ greatly between cycles on one face.", "rates": "Harmonic transition-state theory, on the adsorbates' own modes less a saddle's lowest, with those under 50 cm⁻¹ raised to that, and ideal gases with their full entropy. There's no tunnelling, and equivalent paths count once. Diffusion and a molecule's landing in its adsorbed state are assumed to have no barrier. An atom joins or leaves a solid, with no barrier, as a bare adatom. On a flat face a lone one usually lies well above the solid, so the last ligand may leave more easily at a real step or island. A metal atom can also do so with one of the face's O, as at a kink, and in a further run with one halogen. Either can give etching, which may or may not be real. Where DFT's layers of a compound film's own elements, or of Al or Zn, gather into islands, atoms also pass straight between those and the solids, which can speed etching as well as growth, though a step's values are a lone adatom's. Other atoms first have to leave theirs.", "simulation": "Our own mean-field rate equations, with 15 sites a nm² and nothing fitted to measurements, ran from the clean face for up to 100 cycles. Residues can go on building up for thousands, so even a growth that isn't marked as still changing may later fall, or stop. By-products never return, one with a metal, Si or B but no C or H leaves no faster than its vapour pressure in that functional allows (where it isn't also a reactant, and the calculated solids and 100 Pa of O2 can make it up; RPBE's is often many powers of ten above the others', and can give false etching), and the face keeps its structure. In a cycle, residues stay on top and block the face, and a solid that their chemical potentials favour is only noted. The precursor was also run by itself, on the steps that all its cycles on this face share, and once more with its metal's carbides, nitrides, oxides and phosphides free to grow and one atomic layer of the film within reach. Any carbon of its own can also become graphite, with no barrier, in a third such run, and in no other. In those three its own O, and its N except on a nitride, are crowded as its other fragments are. No other solid has a surface of its own, so the model can miss the growth of an oxide that ends a real window. The cycles ended sooner only where they repeated exactly, or were very slow to integrate. Any others are marked as still changing if their deposit varied by over 5% plus 0.005 atoms a nm² in the last 30, unless they swing. A swing's mean can depend on the time steps. The metal and each calculated compound of the film's two elements can grow, with no barrier to nucleation or to mixing, though a bare metal atom reaches a compound only through its pure solid, and one atomic layer of the earlier film can react in each cycle, or in the whole of a reactant's run by itself. Many windows rest on that depth. Bare foreign adatoms that are under 1e-20 a site name no solid, unless the face also holds islands of them, or bare carbon chains.", "crowding": "A fragment's binding weakens as in DFT's layers of it, or of one with the same two or more atoms other than H, and steeply beyond the densest, which a small cell can make too sharp for a large ligand. Any other, and NH3, is raised by the layer's spreading pressure times its van der Waals footprint, and if it's volatile by at most its binding. Any attraction in DFT's layers is left out, unless single atoms gather into islands. A gas with a calculated vapour pressure counts as volatile above 1e-4 Pa, a sharp switch that can itself start or stop the growth. Only this cycle's own layers lend their curves, so another cycle on this face may crowd the same fragment differently. A molecule that may lie on top of the layer takes almost no room, so one that evaporates slowly can pile up past a layer. A metal complex's saddle is raised as its reactants are, and any other by the mean of its two sides. There are no hydrogen bonds between unlike species, so NH3 and H2O are hindered too much. In 5678 of our rev-vdW-DF2 calculations of a fragment or a saddle in a layer of another, made after this rule was chosen, the mean rise was 0.52 eV, and 0.80 eV by this rule, whose mean error was 0.50 eV (77% of the rises' mean size). 40% of those layers were of O, CO, Cl or F, and 75% on pure metals. A full layer can jam, since a step's products need their whole size in it, which can give a false lack of growth. Growth can be very sensitive to those sizes: making one residue 7% smaller cut one cycle's a hundredfold, and giving fragments that differ only in H their own sizes, in place of one, moved some onsets by over 200 K, in several functionals alike. The model also assumes that H crowds only H, that bare metal atoms crowd only each other, that a co-reactant's own O, N, halogen, Si, B, Al or Zn species crowd only each other (but for O beside a halide or oxide precursor), and that all the rest crowd each other. In DFT's layers those groups do crowd each other. The assumption stands in for a real layer's defects and for reactions on top of it, so the groups' amounts can add up to more than a real face holds. One further run has a single group. Where a layer was calculated in two cells, and its lone fragment binds more strongly in the wider one than in the narrower, that gain is left out, as is any smaller repulsion."}, "checks_against_measurements": ["This model missed our pass mark against published processes (70% of each outcome right, and temperatures within 50 K, better than guessing their median and 75% in order). So did an earlier version, whose cases guided its changes. It ran at its own doses, on flat faces, and is fitted to no case, but wasn't built blind to any. Growth counted, self-limited or not, at any temperature that the paper tried, unless one foreign solid stayed favoured. The figures are rev-vdW-DF2's. Its new cases are too few for a pass. Of 6 processes that grew the metal, it grew it in 3, but all of those are just old cases with one more dose. In 6 that grew an oxide or a nitride, it grew no metal, but nothing else either. For 7 precursors, its temperatures of decomposition were a mean 219 K from the published ones (42% of the absolute temperature; +162 K with its sign), or 120 K (23%; +40 K) if their carbon can become graphite, against 85 K for guessing their median. Many of the published ones are only upper bounds, and one is disputed. On the old cases, which are no test of the changes, it grew the metal in 19 of the 24 that did (RPBE in 4, and rev-vdW-DF2 in 2 if every adsorbate crowds every other), and wrongly in 3 of the 11 that didn't. It was off by 78 K (16%; +58 K) in 18 lowest reported temperatures of growth, against 47 K for guessing, and by 267 K (50%; +255 K) in 8 of decomposition, or 126 K (24%; +37 K) with graphite, against 86 K. Temperatures outside 50 to 650 °C count as those ends, and without graphite 9 of the 15 precursors didn't decompose below 650 °C. Most of the processes that grew the metal burn the ligands of Ru, Rh or Ir, and none confirms the model's growth from a chloride, or of a silicide or an aluminide.", "The model also missed our pass mark on published processes for Co, Cu, Ni, Pt, W and four nitrides, with no silicide or aluminide among them. They were listed beforehand, but the model was then changed after runs on closely related cycles, and a few weren't calculated. In rev-vdW-DF2 it grew the metal in 13 of 15 that did (7 if every adsorbate crowds every other, and 4 in RPBE), though two of those were only a Cu precursor's own decomposition. The count stayed at 13 until more of nitrogen's steps were added, which made it 14, but that came after these results had been seen, so the gain is no test. It grew the metal in just 2 of 12 more that had been set aside as poorer tests. It grew a conducting nitride in 2 of 10 that did, and only from 450 °C. Of 28 that gave an oxide, another nitride or nothing, it wrongly grew the conductor in 11 (4 with that crowding), and nothing in 14. With O₂ or O₃ as the only co-reactant, all 12 processes of Co, Cu, Ni and W really gave oxides, but it gave the metal in 7. It was off by a mean 122 K (23% of the absolute temperature; +89 K with its sign) in 11 lowest reported temperatures of growth, most of all on the nitrides, against 79 K for guessing their median. In 11 temperatures of decomposition, many only bounds and none on Cu or Ni, it was off by 264 K (51%; +264 K), or 135 K (26%; +84 K) with graphite, against 66 K. Those figures count as 650 °C the 2 that didn't grow below that, and the 7 that didn't decompose (1 with graphite).", "Against the tabulated enthalpies of 26 whole reactions of 12 precursors (halides, carbonyls and RuO₄), for each molecule of precursor, the mean absolute error was 1.57 eV (47% of the mean size) in rev-vdW-DF2, 1.59 (47%) in r²SCAN+rVV10, 1.94 (57%) in optB88-vdW and 1.76 (52%) in RPBE. Every one was too far uphill in every method, so the methods' spread doesn't show this error. VASP repeated three of them in all but RPBE, and was a further 0.05 to 0.36 eV uphill (2% to 13% of the error). In rev-vdW-DF2, 93 differences between them of over 0.3 eV (5.1 on average) were 15% off, and 95% had the right sign. So rev-vdW-DF2 missed our pass mark (0.5 eV and 15%). For 3 that burn two precursors' ligands, the mean absolute error was 5.53 eV (8.9% of the mean size) in rev-vdW-DF2, 4.46 (7.1%) in r²SCAN+rVV10, 5.67 (9.1%) in optB88-vdW and 4.88 (7.8%) in RPBE. So rev-vdW-DF2 missed our pass mark (the same).", "Against 15 barriers of small molecules on Ru, Rh, Ir and NiAl, derived from measurements (three are those of functionals that match molecular beams, one of them RPBE), the mean absolute error was 0.41 eV (46% of the mean size) in rev-vdW-DF2, 0.50 (55%) in r²SCAN+rVV10, 0.35 (39%) in optB88-vdW and 0.16 (18%) in RPBE. On average rev-vdW-DF2 put the 7 from the gas 0.56 eV (77%) too low, the 5 splittings on the surface 0.29 eV (31%) too low and the 3 recombinations 0.28 eV (22%) too high. In rev-vdW-DF2, 29 differences between them of over 0.2 eV (0.87 on average) were 58% off, and 86% had the right sign. So rev-vdW-DF2 missed our pass mark (0.2 eV and 25%, with differences under 50% off and 85% right in sign). RPBE met it. Trends between faces are barely tested. No measured case had a halogen, a precursor or a large ligand, or was on Mo or a silicide.", "Against 9 binding energies of H, O and small molecules on Ru, Rh and Ir, derived from measurements, the mean absolute error was 0.33 eV (29% of the mean size) in rev-vdW-DF2, 0.49 (43%) in r²SCAN+rVV10, 0.33 (29%) in optB88-vdW and 0.29 (25%) in RPBE. In rev-vdW-DF2, all of them were too strong. RPBE's error is mostly that of NH₃ and two alkanes, which it binds too weakly or not at all. In rev-vdW-DF2, 7 differences between them of over 0.2 eV (0.61 on average) were 25% off, and 100% had the right sign. So rev-vdW-DF2 missed our pass mark (0.2 eV and 25%, with differences under 50% off and 85% right in sign). Trends between faces are barely tested. No measured case had a halogen, a precursor or a large ligand, or was on Mo or a compound."], "this_network": {"fragments": 64, "steps": {"with a saddle": 101, "with an estimated top": 4, "dropped, since a fragment of theirs falls apart by itself": 1}, "layers": 15}, "how_steps_are_given": "Each functional's list is the reaction energy and the barrier (electronic, in eV), and log10 of the rate constant per second at 200, 300 and 400 °C. All are for the bare face, and count from reactants that lie apart, so crowding changes them. A rate is the constant times each reactant's coverage, and a landing's is for one site at its dose's pressure. The bonds and the prefactor are rev-vdW-DF2's, and the prefactor goes with the electronic barrier at 300 °C. The lists of fastest steps rank only scissions, chosen transfers and desorption, and not additions or most other reverse steps, which may be faster.", "cycle": {"simulation": "rev-vdW-DF2's at 50 °C", "outcome": "unlimited growth, off the film's composition, with solid CuI favoured", "its last cycle's balance for each Cu atom, to two figures, without traces but with side reactions, which an endless supply of gas can make huge": "0.33 [CuI]3(g) → Cu(s) + 0.5 I2(g)", "doubt": "For its gases to leave at 50 °C, the model's crowding has to weaken their binding: I2's by at least 2.4 eV. On a real face they may stay, or react in another way.", "route": "One closed route along that cycle's net flows, for one unit of Cu. Others run beside it, so its net reaction needn't be the balance. On balance this route takes up no Al(N(CH3)2)3 and H2.", "net": {"reaction": "1/3 [CuI]3(g) → Cu(s) + 1/2 I2(g)", "electronic energy, and free energy at 200, 300 and 400 °C with each gas at 1 bar, in eV": {"rev-vdW-DF2": [0.11, 0.09, 0.09, 0.09], "r²SCAN+rVV10": [0.06, 0.04, 0.04, 0.04], "optB88-vdW": [0.14, 0.12, 0.12, 0.12], "RPBE": [0.4, 0.38, 0.37, 0.37]}, "agreement": "The functionals agree on the sign at 300 °C, where they differ by up to 0.33 eV, or 213% of its mean size.", "by_other_methods": {"about": "Enthalpy at 298 K, partly from measurement. The gases and the solid's free atoms are in each method, in Gaussians, with rev-vdW-DF2's vibrations. The atoms condense by their elements' measured enthalpies of sublimation (CRC Handbook, 2000), and a compound forms from its elements in rev-vdW-DF2. It has no spin–orbit coupling, whose lowering of a heavy atom would put deposition further downhill. No rate or simulation uses it. Against the tabulated enthalpies of 12 reductions of gaseous halides and oxides by H₂, the mean absolute error was 0.46 eV (20% of the mean size) in ωB97M-V, 0.55 (23%) in ωB97M(2) and 0.35 (15%) in CCSD(T). So ωB97M-V missed our pass mark (0.5 eV and 15%). On the 26 reactions by which the slabs' methods were checked, the mean absolute error was 0.72 eV (21% of the mean size) in ωB97M-V, 0.85 (25%) in ωB97M(2) and 0.32 (9.4%) in CCSD(T). On the 3 that burn ligands, the mean absolute error was 1.68 eV (2.7% of the mean size) in ωB97M-V, 1.68 (2.7%) in ωB97M(2) and 0.32 (2.1%) in CCSD(T) (on the 1 that gave a value). No scored case had Rh or Ir.", "enthalpy_at_25_°C_eV": {"CCSD(T)": 0.59, "ωB97M-V": 0.39, "ωB97M(2)": 0.63}}}, "doses": [{"dose": "[CuI]3", "sum": "1/3 [CuI]3(g) → Cu(s) + 1/2 I2(g)", "steps": [{"step": "[CuI]3(g) → 3 CuI*", "times": "1/3", "rev-vdW-DF2": [-4.59, 0.0, 3.5, 3.5, 3.5], "r²SCAN+rVV10": [-5.46, 0.0, 3.5, 3.5, 3.4], "optB88-vdW": [-4.44, 0.0, 3.5, 3.5, 3.4], "RPBE": [-3.01, 0.0, 3.5, 3.5, 3.5]}, {"step": "CuI* → Cu* + I*", "rev-vdW-DF2": [-0.1, 0.03, 11.8, 11.8, 11.9], "r²SCAN+rVV10": [-0.11, 0.05, 11.6, 11.7, 11.8], "optB88-vdW": [-0.11, 0.02, 11.9, 11.9, 12.0], "RPBE": [-0.14, 0.03, 11.8, 11.9, 11.9], "bonds_at_the_saddle": "Cu–I 3.33 Å", "log10_prefactor": 12.1}, {"step": "2 I* → I2(g)", "times": "1/2", "note": "No minimum was found for I2*, whose pieces stand for it.", "rev-vdW-DF2": [3.49, 3.49, -20.9, -14.6, -10.2], "r²SCAN+rVV10": [3.94, 3.94, -25.8, -18.6, -13.6], "optB88-vdW": [3.51, 3.51, -21.2, -14.9, -10.4], "RPBE": [2.81, 2.81, -13.7, -8.7, -5.1], "log10_prefactor": 16.0}, {"step": "Cu* → Cu(s)", "reaction_energy_eV": {"rev-vdW-DF2": 0.0, "r²SCAN+rVV10": 0.02, "optB88-vdW": -0.02, "RPBE": 0.13}}]}]}, "competing_reactions": {"fastest_steps_of_each_reactant_and_ligand": {"CuI*": [{"step": "CuI* → Cu* + I*", "values": "as above"}, {"step": "Al(N(CH3)2)2* + CuI* → Al(N(CH3)2)2I* + Cu*", "rev-vdW-DF2": [-0.32, 0.16, 10.5, 10.8, 11.1], "r²SCAN+rVV10": [-0.28, 0.36, 8.4, 9.1, 9.5], "optB88-vdW": [-0.47, 0.06, 11.6, 11.7, 11.8], "RPBE": [-0.29, 0.16, 10.5, 10.8, 11.0], "bonds_at_the_saddle": "Cu–I 2.75 Å, Al–I 3.20 Å", "log10_prefactor": 12.2}, {"step": "CuI* + Al* → AlI* + Cu*", "rev-vdW-DF2": [0.1, 0.32, 9.1, 9.7, 10.1], "r²SCAN+rVV10": [0.23, 0.52, 6.9, 7.9, 8.6], "optB88-vdW": [0.05, 0.29, 9.4, 9.9, 10.3], "RPBE": [-0.15, 0.26, 9.7, 10.2, 10.5], "bonds_at_the_saddle": "Cu–I 3.11 Å, I–Al 2.81 Å", "log10_prefactor": 12.5}, {"step": "CuI* → CuI(g)", "rev-vdW-DF2": [3.29, 3.29, -18.4, -12.5, -8.3], "r²SCAN+rVV10": [3.84, 3.84, -24.3, -17.3, -12.5], "optB88-vdW": [3.23, 3.23, -17.8, -12.0, -7.9], "RPBE": [2.54, 2.54, -10.5, -5.9, -2.8], "log10_prefactor": 16.4}], "Al(N(CH3)2)3*": [{"step": "Al(N(CH3)2)3* → Al(N(CH3)2)2* + N(CH3)2*", "rev-vdW-DF2": [-0.05, 0.47, 8.3, 9.1, 9.7], "r²SCAN+rVV10": [-0.18, 0.5, 8.0, 8.9, 9.5], "optB88-vdW": [0.11, 0.47, 8.2, 9.1, 9.7], "RPBE": [0.03, 0.38, 9.2, 9.9, 10.4], "bonds_at_the_saddle": "Al–N 3.08 Å", "log10_prefactor": 13.3}, {"step": "Al(N(CH3)2)3* + CuI* → Al(N(CH3)2)3I* + Cu*", "note": "Its top isn't a converged saddle, but is held where a learned potential's was.", "rev-vdW-DF2": [0.28, 1.2, -1.5, 0.8, 2.3], "r²SCAN+rVV10": [0.38, 1.43, -3.9, -1.2, 0.6], "optB88-vdW": [0.25, 1.1, -0.4, 1.7, 3.1], "RPBE": [0.55, 1.31, -2.6, -0.1, 1.6], "log10_prefactor": 11.3}, {"step": "Al(N(CH3)2)3* → Al(N(CH3)2)3(g)", "rev-vdW-DF2": [2.4, 2.4, -5.8, -1.6, 1.4], "r²SCAN+rVV10": [2.7, 2.7, -9.1, -4.2, -0.9], "optB88-vdW": [2.5, 2.5, -7.0, -2.5, 0.6], "RPBE": [0.72, 0.72, 12.1, 13.1, 13.1], "log10_prefactor": 19.5}], "H2*": [{"step": "H2* → H2(g)", "rev-vdW-DF2": [0.04, 0.04, 11.5, 11.4, 11.4], "r²SCAN+rVV10": [0.04, 0.04, 11.6, 11.5, 11.4], "optB88-vdW": [0.06, 0.06, 11.4, 11.3, 11.3], "RPBE": [-0.01, 0.0, 12.1, 11.9, 11.7], "log10_prefactor": 11.8}, {"step": "H2* → 2 H*", "rev-vdW-DF2": [-0.45, 0.68, 3.5, 4.6, 5.3], "r²SCAN+rVV10": [-0.78, 0.42, 6.2, 6.8, 7.3], "optB88-vdW": [-0.41, 0.79, 2.3, 3.6, 4.5], "RPBE": [-0.34, 0.83, 2.0, 3.3, 4.3], "bonds_at_the_saddle": "H–H 1.23 Å", "log10_prefactor": 10.6}, {"step": "H2* + I* → HI* + H*", "rev-vdW-DF2": [1.23, 1.29, -2.7, -0.6, 1.0], "r²SCAN+rVV10": [1.26, 1.32, -3.1, -0.9, 0.7], "optB88-vdW": [1.26, 1.35, -3.4, -1.1, 0.5], "RPBE": [1.26, 1.36, -3.5, -1.2, 0.4], "bonds_at_the_saddle": "H–H 1.26 Å, H–I 1.77 Å", "log10_prefactor": 10.8}], "N(CH3)2*": [{"step": "N(CH3)2* → CH3NCH2* + H*", "rev-vdW-DF2": [0.49, 1.55, -1.5, 1.1, 3.0], "r²SCAN+rVV10": [0.46, 1.64, -2.4, 0.3, 2.3], "optB88-vdW": [0.47, 1.54, -1.4, 1.2, 3.0], "RPBE": [0.62, 1.59, -1.9, 0.8, 2.7], "bonds_at_the_saddle": "C–H 1.85 Å", "log10_prefactor": 14.7}]}, "the_precursor_alone": {"about": "One dose and purge of the precursor on the clean face at 400 °C, in rev-vdW-DF2's simulation.", "gases_given_off_less_taken_up_per_nm2": {"I2(g)": 77000, "[CuI]3(g)": -51000, "[CuI]4(g)": -210, "I(g)": 13, "AlI3(g)": 10, "[CuI]2(g)": -0.29, "CuI(g)": -0.16}, "left_on_each_nm2": {"Cu*": 6.5, "I*": 5.3, "CuI*": 0.45}, "doubt": "For its gases to leave at 400 °C, the model's crowding has to weaken their binding: I2's by at least 1.2 eV. On a real face they may stay, or react in another way.", "one_of_its_routes": "[CuI]3(g) → 3 Cu(s) + 3/2 I2(g)", "steps": [{"step": "[CuI]3(g) → 3 CuI*", "values": "as above"}, {"step": "CuI* → Cu* + I*", "times": "3", "values": "as above"}, {"step": "2 I* → I2(g)", "times": "3/2", "values": "as above"}, {"step": "Cu* → Cu(s)", "times": "3", "values": "as above"}]}, "by_thermodynamics": {"about": "Each reactant's most favourable overall reaction by itself or with the film, whatever its rate, among the calculated solids and this network's gases, by rev-vdW-DF2's free energy at 300 °C.", "[CuI]3": {"reaction": "4 CuAl2(s) + [CuI]3(g) → AlI3(s) + 7 CuAl(s)", "electronic energy, and free energy at 200, 300 and 400 °C with each gas at 1 bar, in eV": {"rev-vdW-DF2": [-4.59, -3.45, -3.22, -3.0], "r²SCAN+rVV10": [-5.38, -4.24, -4.02, -3.8], "optB88-vdW": [-4.88, -3.74, -3.52, -3.29], "RPBE": [-2.66, -1.52, -1.29, -1.07]}, "agreement": "The functionals agree on the sign at 300 °C, where they differ by up to 2.73 eV, or 91% of its mean size."}, "Al(N(CH3)2)3": {"reaction": "20 CuAl2(s) + [Al(N(CH3)2)3]2(g) → 4 Al4C3(s) + 20 CuAl(s) + 6 AlN(s) + 18 H2(g)", "electronic energy, and free energy at 200, 300 and 400 °C with each gas at 1 bar, in eV": {"rev-vdW-DF2": [-13.67, -25.61, -27.24, -28.9], "r²SCAN+rVV10": [-15.95, -27.9, -29.53, -31.19], "optB88-vdW": [-16.88, -28.82, -30.45, -32.11], "RPBE": [-7.73, -19.67, -21.3, -22.96]}, "agreement": "The functionals agree on the sign at 300 °C, where they differ by up to 9.15 eV, or 34% of its mean size."}, "H2": "none"}, "decomposition_in_the_gas": {"method": "Single points in Gaussian bases in our DFT code, on PBE0-D3(BJ) structures, for the single steps that a search with the learned potential OrbMol-v2 found likeliest. Saddles have transition-state theory's rates, and bonds that break without one a ceiling, from rejoining at every collision. The rates are for 10 Pa of the vapour in 100 Pa of N2, and are forward ones alone, so less is lost where the products rejoin. Surfaces, chains and routes of several steps aren't counted, and can be far faster. Against 5 measured rates of silanes' and aluminium alkyls' eliminations at high pressure, the rates were off by a mean factor of 18.1 in ωB97M-V, 19.8 in PBE0-D3(BJ) and 86.0 in r²SCAN-D4. As free-energy barriers, in ωB97M-V, 8 differences between them of over 0.2 eV (0.68 on average) were 29% off, and 100% had the right sign. So ωB97M-V missed our pass mark (tenfold, with differences under 50% off and 85% right in sign). No transition metal's rate was checked, nor the slowing at low pressure. These rates aren't in the simulation.", "[CuI]3": {"fastest_at_400_°C": "CuI → Cu + I", "doubts": ["These are the rates of the route through single CuI alone, and neither the vapour's rate nor a ceiling on it: at 300 °C it's mostly oligomers, which may decompose far faster by themselves."], "log10 of the calculated channels' forward rate per second at 200, 300 and 400 °C": {"ωB97M-V": [-33.1, -24.8, -18.9], "PBE0-D3(BJ)": [-33.4, -25.0, -19.1], "r²SCAN-D4": [-36.4, -27.5, -21.3], "ωB97M(2)": [-36.5, -27.6, -21.3]}, "notes_on_the_results": {"doubts": ["The splitting of Cu2I2 or Cu3I3 or Cu4I4 isn't counted as decomposition. In ωB97M-V, under 0.1% of the formula units in 10 Pa are single CuI at 100 °C, and under 0.1% at 400 °C. The total lacks their reactions with each other, and the oligomers' own channels."]}}, "Al(N(CH3)2)3": {"fastest_at_400_°C": "Al(N(CH3)2)3 → AlH(N(CH3)2)2 + CH3NCH2", "doubts": ["These are the rates of the route through single Al(N(CH3)2)3 alone, and neither the vapour's rate nor a ceiling on it: at 300 °C it's mostly oligomers, which may decompose far faster by themselves.", "Some of these results are doubtful; see the notes after them."], "log10 of the calculated channels' forward rate per second at 200, 300 and 400 °C": {"ωB97M-V": [-10.5, -5.0, -1.2], "PBE0-D3(BJ)": [-9.6, -4.3, -0.5], "r²SCAN-D4": [-8.3, -3.2, 0.4], "ωB97M(2)": [-10.5, -5.0, -1.2], "CCSD(T)": [-10.8, -5.3, -1.4]}, "notes_on_the_results": {"doubts": ["The splitting of Al2(N(CH3)2)6 isn't counted as decomposition. In ωB97M-V, under 0.1% of the formula units in 10 Pa are single Al(N(CH3)2)3 at 100 °C, and 16.8% at 400 °C. The total lacks their reactions with each other, and the oligomers' own channels."]}}, "H2": {"fastest_at_400_°C": "H2 → 2 H", "log10 of a ceiling on the calculated channels' forward rate per second at 200, 300 and 400 °C": {"ωB97M-V": [-39.8, -31.6, -25.8], "PBE0-D3(BJ)": [-38.0, -30.1, -24.5], "r²SCAN-D4": [-39.4, -31.3, -25.6], "ωB97M(2)": [-39.8, -31.6, -25.8], "CCSD(T)": [-40.2, -31.9, -26.1]}}}}, "simulated_growth": {"about": "Simulated every 25 °C. Growth is the metal's atoms a nm² in the last cycle, and counts from 0.15. It's unlimited, as in chemical vapour deposition, if it's over 30 or if a dose of the precursor by itself still deposits over a quarter as much after 200 to 1,900 s of it, on the shared steps, which lack any traps or routes that this cycle's add. That deposit may then still be changing, by tenfold or more. What one reactant deposits otherwise is named at about that share, and etching is a net loss of the metal. Such rates assume an endless supply of gas. Self-limited growth needn't be saturated, since the cycle may clear the residues that stop a reactant by itself. A window is where growth is self-limited, the metal's share of the deposit is within 9 at.% of the film's, the precursor doesn't go on depositing with its residues, and no foreign solid is named. One is named only if it's favoured at the end of every dose (in unlimited growth, of the precursor's), among the elements and the incomplete set of compounds, nearly all binary, that were calculated. The face also has to hold over one atom a nm² of each of its foreign elements, even if only in whole ligands, so a solid may be favoured within a window too. Of several, the one that gains most for each of its atoms is named, though another may be more stable. All four functionals put every checked deposition from a halide, a carbonyl or RuO4 too far uphill, by about half of its enthalpy's mean size, so a lack of growth, or etching, may be false even where they agree.", "doubt": "For this halide the functionals may err downhill. rev-vdW-DF2's enthalpy of 1/4 [CuI]4(g) → Cu(s) + 1/2 I2(g) at 25 °C is 0.16 eV, 62% under ωB97M-V's 0.42 (which uses the metal's measured sublimation), and optB88-vdW's is near it. So their growth, above all by the precursor alone, may be false or begin too cold. Any metal from the precursor by itself grows at this compound face's rates, though it would soon cover the face, so such growth may be false. In rev-vdW-DF2 CuI's dose is over 10,000 times its vapour pressure at 50 to 175 °C, so it would probably just condense there. The model doesn't let it, so any growth there may be false. Near or below the simulated amounts of Cu* and I*, DFT's layers rebuild the face or react, so their saturation is unsure, and a real face may go on reacting.", "rev-vdW-DF2": {"outcomes": {"50 to 125 °C": "unlimited growth, off the film's composition, with solid CuI favoured", "150 to 200 °C": "unlimited growth, off the film's composition, with solid C favoured", "225 to 450 °C": "unlimited growth, off the film's composition", "475 °C": "unlimited growth, off the film's composition; the co-reactant by itself, from the clean face, goes on depositing its own metal", "500 to 525 °C": "unlimited growth; the co-reactant by itself, from the clean face, goes on depositing its own metal", "550 to 650 °C": "unlimited growth, off the film's composition; the co-reactant by itself, from the clean face, goes on depositing its own metal"}, "°C": [100, 150, 200, 250, 300, 350, 400], "Cu in a cycle": [160, 1500, 11000, 44000, 130000, 150000], "Al in a cycle": [0, 0, 1.2, 18, 220, 2200, 15000], "Cu from the precursor alone": [14, 210, 1900, 11000, 44000, 130000, 150000], "atoms from Al(N(CH3)2)3 alone, in one dose after a long exposure of the clean face": [0, 0, 0.28, 3.8, 34, 400, 3700]}, "r²SCAN+rVV10": {"outcomes": {"50 to 175 °C": "unlimited growth, off the film's composition, with solid CuI favoured", "200 °C": "unlimited growth, off the film's composition, with solid C favoured", "225 to 475 °C": "unlimited growth, off the film's composition", "500 to 550 °C": "unlimited growth, off the film's composition; the co-reactant by itself, from the clean face, goes on depositing its own metal", "575 °C": "unlimited growth; the co-reactant by itself, from the clean face, goes on depositing its own metal", "600 to 650 °C": "unlimited growth, off the film's composition; the co-reactant by itself, from the clean face, goes on depositing its own metal"}, "°C": [100, 150, 200, 250, 300, 350, 400], "Cu in a cycle": [68, 910, 6900, 37000, 140000, 240000, 240000], "Al in a cycle": [0, 0, 0, 470, 3800], "Cu from the precursor alone": [68, 920, 7300, 37000, 140000, 240000, 240000], "atoms from Al(N(CH3)2)3 alone, in one dose after a long exposure of the clean face": [0, 0, 0.059, 1.9, 24, 270, 2300]}, "optB88-vdW": {"outcomes": {"50 °C": "no growth of CuAl2, with solid CuI favoured", "75 to 100 °C": "unlimited growth, off the film's composition, with solid CuI favoured", "125 to 200 °C": "unlimited growth, off the film's composition, with solid C favoured", "225 to 475 °C": "unlimited growth, off the film's composition", "500 °C": "unlimited growth, off the film's composition; the co-reactant by itself, from the clean face, goes on depositing its own metal", "525 to 550 °C": "unlimited growth; the co-reactant by itself, from the clean face, goes on depositing its own metal", "575 to 650 °C": "unlimited growth, off the film's composition; the co-reactant by itself, from the clean face, goes on depositing its own metal"}, "°C": [100, 150, 200, 250, 300, 350, 400], "Cu in a cycle": [1.8, 29, 300, 2800, 13000, 41000, 78000], "Al in a cycle": [0, 0, 0.87, 17, 230, 2200, 14000], "Cu from the precursor alone": [1.9, 39, 430, 2800, 13000, 41000, 78000], "atoms from Al(N(CH3)2)3 alone, in one dose after a long exposure of the clean face": [0, 0, 0.15], "at_50_°C_where_the_cycles_give_no_growth": {"left_on_each_nm2": {"Cu*": 6.5, "I*": 6.4, "Al(N(CH3)2)3I*": 1.5}, "most_limiting_step": "2 I* → I2(g), in the dose and purge of [CuI]3. Its barrier on the bare face is 3.51 eV. Made ten times faster both ways, it raises the growth a few cycles later from 0.039 to 0.18, the most of 2 tried that pile up no residue. Over the last 20 of 200 more cycles the mean growth is 0.18 with that haste, and 0.039 without."}}, "RPBE": {"outcomes": {"50 to 75 °C": "no growth of CuAl2", "100 to 125 °C": "no growth of CuAl2, with solid C favoured", "150 °C": "no growth of CuAl2", "175 to 250 °C": "self-limited growth, off the film's composition", "275 to 350 °C": "self-limited growth, off the film's composition; a dose converts or removes nearly all of the main solid within reach, so the amounts may depend on that assumed depth", "375 to 450 °C": "unlimited growth, off the film's composition; a dose converts or removes nearly all of the main solid within reach, so the amounts may depend on that assumed depth", "475 to 575 °C": "unlimited growth; a dose converts or removes nearly all of the main solid within reach, so the amounts may depend on that assumed depth; the co-reactant by itself, from the clean face, goes on depositing its own metal", "600 °C": "unlimited growth; the co-reactant by itself, from the clean face, goes on depositing its own metal", "625 to 650 °C": "unlimited growth, off the film's composition; the co-reactant by itself, from the clean face, goes on depositing its own metal"}, "°C": [100, 150, 200, 250, 300, 350, 400], "Cu in a cycle": [0.046, 0.14, 1.4, 5.6, 20, 26, 43], "Al in a cycle": [0, 0, 0, 0.12, 8.7, 12, 29], "Cu from the precursor alone": [0, 0.0066, 0.061, 0.38, 1.6, 5.8, 17], "atoms from Al(N(CH3)2)3 alone, in one dose after a long exposure of the clean face": [0, 0, 0, 0, 0, 0.063, 1.2], "at_150_°C_where_the_cycles_give_no_growth": {"left_on_each_nm2": {"Cu*": 6.5, "I*": 1.6, "CuI*": 1.4, "N(CH3)2*": 0.88}, "most_limiting_step": "N(CH3)2* → CH3NCH2* + H*, in the dose and purge of [CuI]3. Its barrier on the bare face is 1.59 eV. Made ten times faster both ways, it raises the growth a few cycles later from 0.14 to 0.28, the most of 10 tried that pile up no residue. Over the last 20 of 200 more cycles the mean growth is 0.28 with that haste, and 0.14 without."}}, "rev-vdW-DF2, if every adsorbate crowds every other": {"50 to 100 °C": "unlimited growth, off the film's composition, with solid CuI favoured", "125 to 175 °C": "unlimited growth, off the film's composition, with solid C favoured", "200 to 650 °C": "unlimited growth, off the film's composition"}, "rev-vdW-DF2, if a metal atom can join or leave the film with one halogen, as at a kink": {"50 to 125 °C": "unlimited growth, off the film's composition, with solid CuI favoured", "150 to 200 °C": "unlimited growth, off the film's composition, with solid C favoured", "225 to 450 °C": "unlimited growth, off the film's composition", "475 °C": "unlimited growth, off the film's composition; the co-reactant by itself, from the clean face, goes on depositing its own metal", "500 to 525 °C": "unlimited growth; the co-reactant by itself, from the clean face, goes on depositing its own metal", "550 to 650 °C": "unlimited growth, off the film's composition; the co-reactant by itself, from the clean face, goes on depositing its own metal"}}, "one_simulated_cycle": {"about": "Cycle 100 of rev-vdW-DF2's simulation at 50 °C, on each nm². Only the largest amounts are given.", "doses": [{"dose": "[CuI]3", "gases_given_off_less_taken_up": {"I2(g)": 0.19, "[CuI]3(g)": -0.12}, "left_after_its_purge": {"Cu*": 6.5, "I*": 6.4, "Al(N(CH3)2)3I*": 1.5, "H*": 0.15}, "change_in_solids": {"Cu(s)": 0.38}}, {"dose": "Al(N(CH3)2)3", "gases_given_off_less_taken_up": {}, "left_after_its_purge": {"Cu*": 6.5, "I*": 6.4, "Al(N(CH3)2)3I*": 1.5, "H*": 0.15}, "change_in_solids": {}}, {"dose": "H2", "gases_given_off_less_taken_up": {}, "left_after_its_purge": {"Cu*": 6.5, "I*": 6.4, "Al(N(CH3)2)3I*": 1.5, "H*": 0.15}, "change_in_solids": {}}]}, "simulated_window_up_to_400_°C": {"rev-vdW-DF2": "none", "r²SCAN+rVV10": "none", "optB88-vdW": "none", "RPBE": "none", "agreement": "No functional has one.", "rev-vdW-DF2, if every adsorbate crowds every other": "none", "rev-vdW-DF2, if a metal atom can join or leave the film with one halogen, as at a kink": "none", "self-limited growth, without the window's other conditions": {"rev-vdW-DF2": "none", "r²SCAN+rVV10": "none", "optB88-vdW": "none", "RPBE": "175 to 350 °C"}}}